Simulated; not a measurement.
{"formula": "HgIn4P4S", "space_group": "R3m", "property": "surface energy and band edges", "of": {"face": "(1 1 -2 0)", "termination": "HgIn4P4S, with HgIn4P4S at 2.08 Å beneath it as cut"}, "method": {"name": "r²SCAN+rVV10 on a slab, with HSE06 for the band edges that are marked so", "program": "dft", "known_error": "In our tests on ten faces, ionisation energies were on average 0.4 eV off in HSE06 and 0.8 in r²SCAN, and up to 1.1 and 1.7 too low (MgO), and seven faces' affinities 0.3 and 0.4 eV off on average, and up to 0.9 and 1.2; the surface energy is untested."}, "notes": ["The cut breaks 6.5 In–P (2.54 to 2.55 Å) and 1.6 Hg–S (2.63 Å) bonds per nm², for the two new faces together.", "The slab is bare and stoichiometric. A learned potential (PET-OMat) chose its cut and starting positions, from which r²SCAN+rVV10 relaxed it, with its middle held. A reconstruction may have been missed.", "The values leave out spin–orbit coupling.", "The remaining notes are on the crystal's structure and ground state.", "Without spin–orbit coupling, a narrow gap in r²SCAN+rVV10 of a compound of Sb, Te, Hg or Tl can be too wide as well as too narrow."], "structure": {"cell": {"a": 4.158, "c": 51.099}, "sites": [["Hg", "3a", 0, 0, 0], ["In", "3a", 0, 0, 0.1974], ["In", "3a", 0, 0, 0.3976], ["In", "3a", 0, 0, 0.5969], ["In", "3a", 0, 0, 0.7975], ["P", "3a", 0, 0, 0.0481], ["P", "3a", 0, 0, 0.2474], ["P", "3a", 0, 0, 0.4477], ["P", "3a", 0, 0, 0.8475], ["S", "3a", 0, 0, 0.6455]], "relaxed_in": "r²SCAN+rVV10", "starting_structure": "a calculated one, made by putting other elements into a structure from the Materials Project or the Crystallography Open Database and relaxing it with the learned potential PET-OMat", "slab": {"atoms": 80, "thickness_A": 16.6, "surface_cell": {"a": 7.2, "b": 17.2, "gamma": 82.0}}}, "values": {"surface_energy_J_per_m2": 0.74, "ionisation_energy_eV": 5.49, "electron_affinity_eV": 4.72, "ionisation_energy_hse06_eV": 5.69, "electron_affinity_hse06_eV": 4.51, "gap_at_face_eV": 0.77, "tensile_surface_stress_averaged_over_directions_N_per_m": 0.4, "outer_atoms_move_out_from_slab_middle_A": {"In": -0.43, "P": 0.25, "Hg": -0.65, "S": 0.08}}, "ground_state": {"method": "r²SCAN+rVV10", "program": "dft", "energy_above_hull_meV_per_atom": 26, "magnetic_order": "none"}, "run_times": {"this_property": ["The learned potential PET-OMat, first guess at the structure, which DFT may not use (10 atoms): 15 s on 4 vCPUs (AMD EPYC).", "The learned potential PET-OMat, screening and relaxations of candidate slabs, 5 runs (at most 128 atoms): from 35 s (1 face) to 7.9 min (14 faces) on 16 vCPUs, summing to 13 min.", "r²SCAN+rVV10 relaxation in a fixed cell, 4 runs (cell with vacuum): from 65 s (50 atoms, 6 k-points, 5 steps) to 2.7 min (80 atoms, 6 k-points, 7 steps) on 16 vCPUs (AMD EPYC), summing to 7.5 min.", "r²SCAN+rVV10 single point, 30 runs: from 16 s (10 atoms, 119 k-points) to 14 min (100 atoms, 28 k-points, cell with vacuum) on 16 vCPUs (AMD EPYC), summing to 77 min.", "r²SCAN+rVV10 single point (10 atoms, 136 k-points): 42 s on 4 vCPUs (AMD EPYC).", "r²SCAN+rVV10 single point with band energies, 2 runs (80 atoms, cell with vacuum): 2.6 min (7 k-points, bands at 15 k-points) and 3.5 min (8 k-points, bands at 17 k-points) on 16 vCPUs (AMD EPYC).", "r²SCAN+rVV10 single point with band energies (10 atoms, 100 k-points, bands at 1 k-point): 13 s on 4 vCPUs (AMD EPYC).", "HSE06 single point with band energies (10 atoms, 100 k-points, bands at 1 k-point): 56 s on 16 vCPUs (AMD EPYC).", "HSE06 single point, 2 runs (50 atoms, cell with vacuum): 18 min (3 k-points) and 41 min (4 k-points) on 16 vCPUs (AMD EPYC).", "Together these used 44 vCPU-hours.", "These runs were for 9 cuts of its faces together."]}}